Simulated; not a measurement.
{"formula": "Ca3OsN3", "space_group": "P6_3/m", "property": "electric field gradients and quadrupole couplings", "method": {"name": "r²SCAN", "program": "dft", "known_error": "These runs use the DFT code's usual PAW data, as the ground state did."}, "notes": ["The gradients are for atoms at rest. Vzz is the tensor's principal value of largest size. A coupling is the size of eQVzz/h, for the isotope's tabulated quadrupole moment Q (Stone, IAEA, INDC(NDS)-0833, 2021).", "Spin–orbit coupling is left out, which can move the gradients at and beside Os. In our tests it moved some heavy elements' by next to nothing, and Bi's in Bi₂Se₃ by over half.", "We haven't compared a gradient at Os with measurement, so the known error doesn't cover it.", "The gradients are those of the magnetic state, whose order, uneven filling of the orbitals or slight distortion can give a site a gradient or an asymmetry that the structure's symmetry forbids. Where it makes a site's atoms differ, the largest is given. An NQR line leaves out the hyperfine field of that order, which would split it.", "The gradient at Os depends on how its open d shell is filled, which spin–orbit coupling, left out here, can change. In our tests on four salts of Fe with nearly degenerate d orbitals, the splittings were mostly 1.6 to 3 times too large.", "The remaining notes are on the crystal's structure and ground state.", "The magnetic orders were compared without spin–orbit coupling, which is strong on Os, and can change which is lowest.", "r²SCAN can give a metal moments that are too large, or that the real one lacks, and can choose the wrong order."], "caution": "Some of these results are doubtful; see the notes after them.", "structure": {"cell": {"a": 7.375, "c": 4.956}, "sites": [["Ca", "6h", 0.3549, 0.095, 0.25], ["Os", "2c", "1/3", "2/3", 0.25], ["N", "6h", 0.1002, 0.7014, 0.25]], "relaxed_in": "r²SCAN", "starting_structure": "a calculated one, made by putting other elements into a structure from the Materials Project or the Crystallography Open Database and relaxing it with the learned potential PET-OMat"}, "values": {"sites": {"Ca": {"Vzz_1e21_V_per_m2": 3.81, "asymmetry": 0.3, "isotope": "43Ca", "quadrupole_coupling_size_MHz": 3.76, "highest_NQR_line_MHz": 0.798}, "Os": {"Vzz_1e21_V_per_m2": 33.7, "asymmetry": 0.0, "Vzz_axis": "along c", "isotope": "189Os", "quadrupole_coupling_size_MHz": 700, "highest_NQR_line_MHz": 350}, "N": {"Vzz_1e21_V_per_m2": 0.8, "asymmetry": 0.68, "isotope": "14N", "quadrupole_coupling_size_MHz": 0.397, "highest_NQR_line_MHz": 0.366}}}, "ground_state": {"method": "r²SCAN", "program": "dft", "energy_above_hull_meV_per_atom": 67, "magnetic_order": "antiferromagnetic"}, "notes_on_the_results": {"notes": ["By Löwdin's projections in the DFT code, Os's d orbitals hold 6.46 electrons, and dxy + dx²−y² − (dxz + dyz)/2 − dz² is −0.77, with z along the axis of Vzz. These counts move charge from anions to cations, so they compare only between sites with like neighbours, and to about 0.03 electron. A positive imbalance makes Vzz more positive, but uneven p orbitals, which aren't counted, often outweigh it.", "At Ca and N, a coarser mesh of k-points may change the gradient by up to a quarter, or by 0.04 × 10²¹ V/m² where it is small.", "The remaining notes are on the crystal's structure and ground state.", "The crystal lies 67 meV per atom above another structure of this formula, one from OQMD in space group Cmcm.", "Spin–orbit coupling takes the ground state's density of states at the Fermi level from 0.26 to 0.34 per eV per atom."]}, "run_times": {"this_property": ["r²SCAN single point with electric field gradients (14 atoms, 975 k-points, spin-polarised): 9.2 min on 4 vCPUs (Intel Xeon).", "r²SCAN single point with electric field gradients on a coarser k-mesh as a check (14 atoms, 490 k-points, spin-polarised): 4.9 min on 4 vCPUs (Intel Xeon).", "r²SCAN single point (14 atoms, 490 k-points, spin-polarised): 75 s on 16 vCPUs (Intel Xeon).", "Together these used 76 vCPU-minutes."]}}